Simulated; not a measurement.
{"formula": "HfZr2Pt4Sb4", "space_group": "I-42m", "property": "Seebeck coefficient against doping and temperature", "of": {"carriers": "electrons"}, "method": {"name": "Boltzmann equation at a constant relaxation time, on r²SCAN's bands with spin–orbit coupling", "program": "The DFT code and BoltzTraP2 26.3.1", "known_error": "In our tests on 18 doped crystals with gaps under 1 eV in r²SCAN, it missed 76 measured coefficients by 24 μV/K in the median, and nine in ten by under 100."}, "notes": ["BoltzTraP2 interpolated the bands from 167 k-points that symmetry leaves distinct, and misses further points near the edges by about 2 meV.", "In an intermetallic compound of a transition metal, HSE06 can make the gap far too wide.", "Each mass is that of one parabolic band with as many electrons and the same conductivity or Seebeck coefficient. Those are of the electrons alone, and count the undoped crystal's own among them.", "The values without an axis are for grains of all orientations side by side.", "While one sign of carrier conducts, the coefficient depends on how the relaxation time changes with energy, and not on its length. The second set of values has scattering in proportion to the density of states, which in doped crystals missed measurements by more, nearly always falling short, and sometimes had the wrong sign.", "Doping only moves the Fermi level in the static crystal's bands, which is crude at 10²¹ per cm³. Phonon drag and polarons are left out, and whether the crystal can be so doped or so heated isn't calculated.", "The remaining notes are on the crystal's structure and ground state.", "With spin–orbit coupling a gap in r²SCAN is usually too narrow, so it needn't be nearer the real one than the gap without."], "caution": "Some of these results are doubtful; see the notes after them.", "values": {"net_doping_per_cm3": [1e+18, 1e+19, 1e+20, 1e+21], "seebeck_coefficient_microvolt_per_K": {"300 K": [-375, -188, -74, -53], "600 K": [-500, -309, -164, -97], "900 K": [-522, -413, -244, -132]}, "seebeck_coefficient_with_scattering_by_density_of_states_microvolt_per_K": {"300 K": [-315, -132, 3, -12], "600 K": [-407, -213, -46, -16], "900 K": [-457, -282, -103, -21]}, "seebeck_coefficient_by_axis_microvolt_per_K": {"a": {"300 K": [-372, -184, -64, -50], "600 K": [-488, -295, -148, -95], "900 K": [-510, -396, -229, -132]}, "c": {"300 K": [-396, -213, -110, -58], "600 K": [-558, -366, -213, -102], "900 K": [-562, -464, -284, -131]}}, "conductivity_over_relaxation_time_1e18_per_ohm_m_s": {"300 K": [0.073, 0.7, 4.8, 30], "600 K": [0.055, 0.54, 4.3, 29], "900 K": [0.048, 0.41, 3.7, 27]}, "conductivity_over_relaxation_time_by_axis_1e18_per_ohm_m_s": {"a": {"300 K": [0.095, 0.9, 5.8, 29], "600 K": [0.068, 0.65, 4.9, 28], "900 K": [0.055, 0.47, 4.0, 27]}, "c": {"300 K": [0.029, 0.29, 3.0, 33], "600 K": [0.03, 0.3, 3.1, 31], "900 K": [0.035, 0.3, 3.0, 28]}}, "undoped_seebeck_coefficient_microvolt_per_K": {"600 K": -197, "900 K": -114}, "undoped_seebeck_coefficient_with_scattering_by_density_of_states_microvolt_per_K": {"600 K": -662, "900 K": -430}, "undoped_seebeck_coefficient_by_axis_microvolt_per_K": {"a": {"600 K": -243, "900 K": -119}, "c": {"600 K": -28, "900 K": -99}}, "undoped_conductivity_over_relaxation_time_1e18_per_ohm_m_s": {"600 K": 0.00053, "900 K": 0.022}, "undoped_conductivity_over_relaxation_time_by_axis_1e18_per_ohm_m_s": {"a": {"600 K": 0.00062, "900 K": 0.025}, "c": {"600 K": 0.00034, "900 K": 0.017}}, "undoped_carriers_of_each_sign_per_cm3": {"600 K": 6100000000000000.0, "900 K": 3.2e+17}, "fermi_level_above_the_conduction_band_bottom_eV": {"300 K": [-0.05, 0.02, 0.15, 0.36], "600 K": [-0.17, -0.04, 0.11, 0.34], "900 K": [-0.32, -0.14, 0.05, 0.31]}, "conductivity_mass_in_electron_masses": {"300 K": [0.39, 0.4, 0.58, 0.94], "600 K": [0.51, 0.53, 0.66, 0.96], "900 K": [0.67, 0.68, 0.76, 1.0]}, "seebeck_mass_in_electron_masses": {"300 K": [0.4, 0.4, 0.55, 1.8], "600 K": [0.53, 0.55, 0.75, 1.7], "900 K": [0.81, 0.83, 1.0, 1.7]}, "highest_power_factor_over_relaxation_time_1e10_W_per_m_K2_s": {"300 K": 8.4, "600 K": 28, "900 K": 48}, "doping_at_that_power_factor_per_cm3": {"300 K": 1e+21, "600 K": 1e+21, "900 K": 1e+21}, "seebeck_coefficient_at_that_power_factor_microvolt_per_K": {"300 K": -53, "600 K": -97, "900 K": -132}, "with_a_coefficient_of_at_least_100_microvolt_per_K": {"highest_power_factor_over_relaxation_time_1e10_W_per_m_K2_s": {"300 K": 2.6, "600 K": 27}, "doping_at_that_power_factor_per_cm3": {"300 K": 2e+19, "600 K": 9e+20}, "seebeck_coefficient_at_that_power_factor_microvolt_per_K": {"300 K": -138, "600 K": -101}}, "gap_of_these_bands_eV": 0.93}, "structure": {"cell": {"a": 6.37, "c": 12.532}, "sites": [["Hf", "2a", 0, 0, 0], ["Zr", "4d", 0, 0.5, 0.25], ["Pt", "8i", 0.2342, 0.2342, 0.1298], ["Sb", "4c", 0, 0.5, 0], ["Sb", "4e", 0, 0, 0.2661]], "relaxed_in": "r²SCAN", "starting_structure": "a calculated one from the Open Quantum Materials Database"}, "ground_state": {"method": "r²SCAN", "program": "dft", "energy_above_hull_meV_per_atom": 0, "magnetic_order": "none"}, "notes_on_the_results": {"notes": ["The undoped crystal's own electrons and holes change the coefficient by 10 μV/K or more up to 10¹⁸ per cm³ at 900 K, and the second set's often at heavier doping and lower temperature too. Those values hang on the gap, and on giving electrons and holes the same relaxation time. HSE06 gives these bands a gap of 1.15 eV.", "The bands have a gap of 0.93 eV, against a gap of 1.06 eV without spin–orbit coupling.", "Within 0.3 eV of their bottom, the conduction bands have minima at the zone-boundary point k = (0, 0, 1) (one valley) and at the zone-boundary point k = (0, 0, 1) (one valley, 0.18 eV higher). Here k is in the reciprocal axes of the conventional cell. Valleys with a barrier of under 15 meV between them count as one.", "The undoped values hang on the gap, and the coefficient above all on the assumption that electrons and holes have the same relaxation time. At 600 K they hold only for a perfect crystal, since a real one's defects can outnumber so few carriers. At 300 K the gap is too wide for the sums to give them.", "The highest power factor is sought among the dopings of 10¹⁷ to 10²¹ per cm³ that give the coefficient the carriers' own sign, and leave the Fermi level within 0.5 eV of the gap. At 300, 600 and 900 K it is still rising at one of those limits. At 300 and 600 K its coefficient is under 100 μV/K in size, so the carriers' own conduction of heat would leave a poor thermoelectric.", "The remaining notes are on the crystal's structure and ground state.", "Without spin–orbit coupling, a narrow gap in r²SCAN of a compound of Sb, Te, Hg or Tl can be too wide as well as too narrow."]}, "run_times": {"this_property": ["r²SCAN+SOC single point with band energies, 3 runs (11 atoms, 36 k-points): from 16 s (bands at 20 k-points) to 2.2 min (bands at 107 k-points) on 16 vCPUs, summing to 3.4 min.", "BoltzTraP2, band interpolation and Boltzmann transport (11 atoms, 24 bands, 167 irreducible k-points): 8 s on 4 vCPUs (AMD EPYC).", "BoltzTraP2, band interpolation and search for valleys (11 atoms, 24 bands, 167 irreducible k-points): 3 s on 4 vCPUs (AMD EPYC).", "Together these used 55 vCPU-minutes."]}}